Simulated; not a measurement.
{"formula": "TiTaNi4", "space_group": "P4/mmm", "property": "relaxed structure and formation energy", "method": {"name": "r²SCAN", "program": "dft", "known_error": "On alloys and other crystals with few anions or none in our tests, it missed measured formation enthalpies by 0.05 eV per atom and volumes by 1.5% on average. Its competing phases and elements may have used any of our builds. Put on one zero, their energies agreed within 0.13 meV per atom in nine of ten, but about one magnetic run in fifty ended in another state."}, "notes": ["A learned potential took the relaxation's first steps, and DFT finished it. No distortion of lower symmetry was looked for, except any that an order of spins or orbitals brings, so the crystal may be unstable against one.", "The values with spin–orbit coupling rest on a further run, with no atom moved. All the others leave it out.", "The hull is built from a list of measured and predicted phases of these elements, in the same method. Most of those were relaxed by a learned potential and then loosely by DFT, which in a few left the potential's cell as it was.", "In our tests the cohesive energies of 22 transition metals missed by 0.4 eV per atom on average, and a compound carries its elements' errors in proportion.", "The states at the Fermi level are averaged over about 0.1 eV.", "A label such as Ni1 counts that element's sites, in the structure's order.", "The formation energy is relative to ω-Ti (lower in r²SCAN than its usual form), bcc Ta and ferromagnetic fcc Ni.", "Our list of phases has no other structure of this formula, so none was compared."], "structure": {"cell": {"a": 3.104, "c": 7.83}, "sites": [["Ti", "1a", 0, 0, 0], ["Ta", "1d", 0.5, 0.5, 0.5], ["Ni", "2g", 0, 0, 0.333], ["Ni", "2h", 0.5, 0.5, 0.1638]], "relaxed_in": "r²SCAN", "before_relaxation": {"source": "a calculated one from the Open Quantum Materials Database", "space_group": "P4/mmm", "cell": {"a": 3.004, "c": 8.21}, "sites": [["Ti", "1a", 0, 0, 0], ["Ta", "1d", 0.5, 0.5, 0.5], ["Ni", "2g", 0, 0, 0.329], ["Ni", "2h", 0.5, 0.5, 0.161]]}}, "values": {"formation_energy_eV_per_atom": -0.351, "energy_above_hull_meV_per_atom": 56, "cohesive_energy_eV_per_atom": 5.56, "band_gap_eV": 0.0, "states_at_fermi_level_per_eV_per_atom": 0.41, "unenhanced_sommerfeld_coefficient_mJ_per_K2_per_mol_of_atoms": 0.97, "density_g_per_cm3": 10.2, "volume_Å3_per_atom": 12.57, "magnetic_order": "none", "formation_energy_with_spin_orbit_eV_per_atom": -0.355, "band_gap_with_spin_orbit_eV": 0.0, "states_at_fermi_level_with_spin_orbit_per_eV_per_atom": 0.41, "dimensions_of_bonding": 3, "is_polar": false, "nearest_neighbours_Å": {"Ti–Ni": 2.54, "Ta–Ni": 2.55}, "neighbours": {"Ti": "10 Ni (8 at 2.54 and 2 at 2.61 Å) and 4 Ti at 3.10 Å", "Ta": "10 Ni (8 at 2.55 and 2 at 2.63 Å) and 4 Ta at 3.10 Å", "Ni1": "4 Ta at 2.55 Å, 5 Ni (4 at 2.56 and 1 at 2.61 Å) and 1 Ti at 2.61 Å", "Ni2": "4 Ti at 2.54 Å, 5 Ni at 2.56 Å and 1 Ta at 2.63 Å"}, "lowest_mixture_of_other_formulas": [{"formula": "TiNi3", "space_group": "P6_3/mmc", "share_of_atoms": 0.667, "formation_energy_eV_per_atom": -0.465, "structure_is_from": "the Materials Project"}, {"formula": "Ta2Ni", "space_group": "I4/mcm", "share_of_atoms": 0.2, "formation_energy_eV_per_atom": -0.253, "structure_is_from": "the Materials Project"}, {"formula": "TaNi3", "space_group": "I4/mmm", "share_of_atoms": 0.133, "formation_energy_eV_per_atom": -0.341, "structure_is_from": "the Materials Project"}], "energy_above_that_mixture_meV_per_atom": 56}, "notes_on_the_results": {"notes": ["No lower state came from starting with parallel or opposed spins."]}, "run_times": {"relaxation_and_ground_state": ["The learned potential PET-OMat, first guess at the structure, which DFT may not use (6 atoms): 8 s on 4 vCPUs (AMD EPYC).", "r²SCAN single point, 13 runs: from 5 s (6 atoms, 384 k-points, light settings) to 23 s (12 atoms, 192 k-points, spin-polarised, light settings) on 4 vCPUs (AMD EPYC), summing to 2.6 min.", "r²SCAN relaxation (6 atoms, 486 k-points, 6 steps): 13 s on 4 vCPUs (AMD EPYC).", "r²SCAN relaxation (6 atoms, 1,152 k-points, 4 steps): 6 s on 16 vCPUs (AMD EPYC).", "r²SCAN single point with band energies (6 atoms, 588 k-points, bands at 270 k-points): 16 s on 4 vCPUs (AMD EPYC).", "r²SCAN single point with density of states (6 atoms, 288 k-points, 2,304-point k-mesh for the density of states): 14 s on 4 vCPUs (AMD EPYC).", "r²SCAN+SOC single point with density of states (6 atoms, 288 k-points, 2,304-point k-mesh for the density of states): 17 s on 16 vCPUs (AMD EPYC).", "Together these used 20 vCPU-minutes."]}}